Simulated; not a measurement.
{"formula": "C16H14K2N6O5", "space_group": "C2", "property": "dielectric response", "method": {"name": "r²SCAN perturbation theory for the field, and r²SCAN+rVV10 finite displacements for the vibrations, at 0 K", "program": "dft"}, "notes": ["Harmonic stretches of bonds to H lie several per cent above the real ones.", "Any group that turns in the real crystal, and would add to the static permittivity, is held here in one orientation.", "The indices and the reflectance, at normal incidence, hold well below the gap and above the vibrations, and the polarisability is by Clausius and Mossotti's relation. A single permittivity is a mean over directions, and the single index and the reflectance follow from the mean electronic permittivity. The principal indices are listed lowest first, and the birefringence is their spread.", "Tensors have x along a and y in the plane of a and b, and a Born tensor is that of the atom at its site's listed position, with a row for each direction of the field. An element's sites are numbered in the structure's order.", "The listed frequencies are harmonic, at Γ and transverse, with each degenerate set given once. Stability away from Γ wasn't calculated.", "The static permittivity is for a cell that keeps its shape, so it leaves out any part from a piezoelectric strain.", "The remaining notes are on the crystal's structure and ground state.", "The gap in r²SCAN+rVV10 is typically 20 to 30% too narrow, by our tests."], "caution": "Some of these results are doubtful; see the notes after them.", "structure": {"cell": {"a": 11.877, "b": 4.532, "c": 17.212, "beta": 106.69}, "sites": [["K", "4c", 0.1185, -0.0122, 0.9302], ["C", "4c", 0.0072, 0.7116, 0.3872], ["C", "4c", 0.0297, 0.8861, 0.3263], ["C", "4c", 0.0978, 0.5344, 0.4312], ["C", "4c", 0.1403, 0.8798, 0.312], ["C", "4c", 0.1925, 0.9543, 0.1283], ["C", "4c", 0.212, 0.1414, 0.2056], ["C", "4c", 0.2085, 0.5306, 0.4161], ["C", "4c", 0.2326, 0.7027, 0.3564], ["O", "2a", 0, 0.3696, 0], ["O", "4c", 0.1082, 0.7758, 0.1118], ["O", "4c", 0.2365, 0.5003, 0.9119], ["N", "4c", 0.021, 0.1909, 0.228], ["N", "4c", 0.0404, 0.0805, 0.7274], ["N", "4c", 0.1301, 0.0757, 0.2508], ["H", "4c", 0.0485, 0.5034, 0.0409], ["H", "4c", 0.0779, 0.7132, 0.6014], ["H", "4c", 0.0848, 0.3916, 0.4784], ["H", "4c", 0.2024, 0.374, 0.1886], ["H", "4c", 0.1835, 0.1964, 0.6567], ["H", "4c", 0.1987, 0.6042, 0.7557], ["H", "4c", 0.2239, 0.8877, 0.547]], "relaxed_in": "r²SCAN+rVV10", "starting_structure": "a measured one from the Crystallography Open Database"}, "values": {"static_permittivity": 3.8, "electronic_permittivity": 2.68, "ionic_permittivity": 1.12, "refractive_index": 1.64, "principal_refractive_indices": [1.575, 1.621, 1.711], "birefringence": 0.136, "reflectance_below_the_gap": 0.058, "electronic_polarisability_Å3_per_formula_unit": 38.0, "static_permittivity_tensor": [[3.79, 0, -0.33], [0, 3.67, 0], [-0.33, 0, 3.94]], "electronic_permittivity_tensor": [[2.84, 0, -0.14], [0, 2.48, 0], [-0.14, 0, 2.71]], "born_charges_e": [{"site": "K", "mean": 1.26, "tensor": [[1.22, -0.02, 0.03], [-0.06, 1.12, 0.05], [0.02, 0.02, 1.45]]}, {"site": "C1", "mean": 0.07, "tensor": [[0.2, -0.04, 0.03], [-0.03, -0.01, -0.21], [-0.01, -0.18, 0.03]]}, {"site": "C2", "mean": 0.0, "tensor": [[-0.17, 0.11, -0.11], [-0.03, 0.05, 0.07], [0.16, -0.03, 0.11]]}, {"site": "C3", "mean": -0.18, "tensor": [[-0.19, 0.1, -0.09], [0.15, -0.15, -0.08], [-0.17, -0.08, -0.19]]}, {"site": "C4", "mean": 0.11, "tensor": [[-0.26, 0.08, 0.03], [0.11, 0.24, -0.14], [0.01, -0.2, 0.34]]}, {"site": "C5", "mean": 1.72, "tensor": [[2.19, 0.73, -0.79], [0.94, 1.23, 0.5], [-0.56, 0.68, 1.75]]}, {"site": "C6", "mean": 0.18, "tensor": [[0.55, 0.19, -0.09], [0.06, -0.02, -0.19], [-0.41, -0.39, 0]]}, {"site": "C7", "mean": -0.08, "tensor": [[0.11, -0.01, -0.05], [-0.08, -0.14, -0.03], [0.04, -0.02, -0.19]]}, {"site": "C8", "mean": -0.06, "tensor": [[-0.02, -0.15, 0.07], [-0.05, -0.11, -0.15], [-0.04, -0.06, -0.05]]}, {"site": "O1", "mean": -1.22, "tensor": [[-1.0, 0, -0.16], [0, -1.13, 0], [-0.22, 0, -1.54]]}, {"site": "O2", "mean": -1.43, "tensor": [[-1.49, -0.72, -0.23], [-0.65, -1.51, -0.43], [-0.15, -0.46, -1.28]]}, {"site": "O3", "mean": -1.45, "tensor": [[-1.85, 0.16, 0.87], [0.37, -0.92, -0.11], [0.62, 0.1, -1.57]]}, {"site": "N1", "mean": -0.05, "tensor": [[0.96, -0.02, -0.25], [-0.13, -0.48, 0.27], [-0.22, 0.27, -0.63]]}, {"site": "N2", "mean": -0.43, "tensor": [[-0.83, 0.41, 0.54], [-0.11, -0.16, 0.28], [0.14, 0.01, -0.3]]}, {"site": "N3", "mean": -0.34, "tensor": [[-0.75, 0.23, -0.17], [-0.08, -0.13, 0], [0.2, -0.02, -0.14]]}, {"site": "H1", "mean": 0.66, "tensor": [[0.42, 0.21, 0.22], [0.19, 0.67, 0.36], [0.25, 0.44, 0.88]]}, {"site": "H2", "mean": 0.08, "tensor": [[-0.07, -0.01, 0.02], [0.01, 0.17, -0.08], [0.05, -0.02, 0.14]]}, {"site": "H3", "mean": 0.08, "tensor": [[0.11, -0.08, 0.07], [-0.06, 0.08, 0.12], [0.07, 0.15, 0.04]]}, {"site": "H4", "mean": 0.1, "tensor": [[0.04, -0.07, 0.05], [0, 0.17, -0.05], [0.11, -0.03, 0.09]]}, {"site": "H5", "mean": 0.18, "tensor": [[0.23, 0.01, -0.05], [0.04, 0.19, -0.13], [-0.04, -0.05, 0.13]]}, {"site": "H6", "mean": 0.07, "tensor": [[0.06, -0.02, 0], [0, 0.17, -0.02], [0.08, -0.05, -0.04]]}, {"site": "H7", "mean": 0.1, "tensor": [[0.03, -0.06, -0.04], [-0.05, 0.1, -0.06], [-0.04, -0.03, 0.18]]}], "infrared_active_frequencies_cm-1": [39, 41, 43, 52, 68, 70, 79, 79, 90, 95, 101, 104, 115, 118, 127, 135, 151, 151, 153, 166, 173, 187, 202, 208, 242, 249, 250, 251, 257, 271, 370, 374, 403, 404, 435, 436, 477, 477, 541, 541, 590, 590, 596, 597, 628, 628, 644, 672, 672, 699, 702, 744, 759, 768, 785, 787, 789, 797, 798, 816, 817, 875, 875, 912, 913, 930, 930, 954, 960, 978, 978, 998, 1004, 1023, 1025, 1110, 1112, 1132, 1135, 1146, 1158, 1190, 1191, 1257, 1258, 1284, 1285, 1315, 1316, 1318, 1318, 1334, 1334, 1389, 1402, 1422, 1423, 1429, 1429, 1440, 1440, 1481, 1481, 1519, 1523, 1616, 1617, 1623, 1636, 1642, 1643, 1703, 3061, 3061, 3121, 3121, 3154, 3154, 3159, 3160, 3170, 3171, 3176, 3177, 3423, 3444], "permittivity_that_each_adds": [0.04, 0.01, 0.01, 0.03, 0.02, 0.0, 0.04, 0.01, 0.1, 0.0, 0.0, 0.01, 0.05, 0.09, 0.01, 0.02, 0.08, 0.03, 0.01, 0.07, 0.08, 0.11, 0.06, 0.0, 0.01, 0.01, 0.0, 0.02, 0.0, 0.0, 0.0, 0.0, 0.0, 0.0, 0.0, 0.0, 0.0, 0.0, 0.0, 0.0, 0.0, 0.0, 0.0, 0.0, 0.0, 0.0, 0.01, 0.0, 0.0, 0.0, 0.0, 0.0, 0.01, 0.01, 0.01, 0.0, 0.0, 0.0, 0.0, 0.0, 0.0, 0.0, 0.0, 0.0, 0.0, 0.0, 0.0, 0.0, 0.0, 0.0, 0.0, 0.0, 0.0, 0.0, 0.0, 0.0, 0.0, 0.0, 0.0, 0.0, 0.0, 0.0, 0.0, 0.0, 0.0, 0.0, 0.0, 0.0, 0.0, 0.0, 0.0, 0.0, 0.0, 0.02, 0.01, 0.0, 0.0, 0.0, 0.0, 0.0, 0.0, 0.0, 0.0, 0.0, 0.0, 0.0, 0.0, 0.02, 0.01, 0.0, 0.0, 0.0, 0.0, 0.0, 0.0, 0.0, 0.0, 0.0, 0.0, 0.0, 0.0, 0.0, 0.0, 0.0, 0.0, 0.01], "other_optical_frequencies_cm-1": [], "highest_polar_longitudinal_frequency_cm-1": 3459}, "ground_state": {"method": "r²SCAN+rVV10", "program": "dft", "energy_above_hull_meV_per_atom": 212, "magnetic_order": "none"}, "notes_on_the_results": {"notes": ["Light that passes straight through the layers has indices of 1.575 and 1.684, which differ by 0.109.", "For a field straight across the layers the static permittivity is 3.94. Of the 1.12 that the ions add to the mean permittivity, 0.11 comes from the vibration at 187 cm⁻¹ (kinetic energy 42% O, 23% K and 21% C), 0.10 from that at 90 cm⁻¹ (28% K, 28% C, 24% N and 12% O) and 0.09 from that at 118 cm⁻¹ (49% O, 21% K, 15% C and 10% N). The polar vibrations' mean frequency, weighted by what each adds and taken over inverse squares, is 122 cm⁻¹. That leaves out those under 43 cm⁻¹, which together add only 0.05.", "The lowest optical vibration's kinetic energy is 37% C, 23% K, 21% N and 16% O, and the highest one's 92% H.", "The lowest vibration at Γ, at 39 cm⁻¹, is too near zero to tell whether the crystal would distort.", "The remaining notes are on the crystal's structure and ground state.", "Its volume ends 7% smaller than in the measured structure from which it began. The calculation leaves out thermal and zero-point expansion."], "on_the_method": {"known_error": "In our tests against measurements, in r²SCAN, electronic permittivities of main-group and closed-shell compounds were typically 4% too high (65 crystals), and static ones under 20 were 4% off (85, mostly measured at room temperature), but no tested crystal was molecular or hydrogen-bonded."}}, "run_times": {"this_property": ["r²SCAN+rVV10 finite-difference Γ-point phonons with their ground state (43 atoms, 25 k-points): 17 min on 16 vCPUs (Intel Xeon).", "r²SCAN DFPT permittivity and Born charges with their ground state (43 atoms, 25 k-points, further k-points of its own for the field's response): 15 s on 16 vCPUs (AMD EPYC).", "Together these used 4.5 vCPU-hours."]}}